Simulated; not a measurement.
{"formula": "SmCuTeS", "space_group": "Pbca", "property": "elastic stiffness", "method": {"name": "r²SCAN, from the stresses under strains of about 1% with the atoms relaxed, at 0 K", "program": "our DFT code", "known_error": "In our tests of r²SCAN on semiconductors and insulators without moments, the bulk modulus was typically 6% from the measured one (167 crystals), and the shear modulus 4%, mostly too high (57). The strained cells have tetrahedra with Blöchl's correction."}, "notes": ["The constants are the independent ones, in Voigt's notation, with x along a and y in the plane of a and b.", "The first three moduli are a polycrystal's, as Hill's means of Reuss's and Voigt's bounds, and they give the sound speeds and the Debye temperature. The hydrostatic bulk modulus is a single crystal's, in the limit of zero pressure. The minimum conductivity is Cahill's estimate of what vibrations alone would carry in the same solid fully disordered, at high temperature, and isn't the crystal's.", "An elastically stable crystal can still have unstable vibrations.", "With 4f held in the core, any softening from those electrons' order or their response to a strain is left out. In our tests on 19 such crystals of trivalent lanthanides, eight of them elements, the bulk modulus was typically 4% from the measured one.", "The values leave out spin–orbit coupling.", "The remaining notes are on the crystal's structure and ground state.", "Sm is calculated as trivalent, with its 4f electrons held in the core, so their moment and levels are left out. Its PAW file is pslibrary's, regenerated with an added f projector that was set by agreement with VASP.", "Sm's empty 4f level may really lie below the conduction band, and narrow the gap.", "The ground state's band edges weren't searched for again with spin–orbit coupling, so its gap with that may be too wide. The ground state's two gaps alone don't show whether spin–orbit coupling has inverted the bands.", "r²SCAN puts Cu's and Ag's filled d levels too high, so such a compound's gap is typically 0.6 to 1.1 eV too narrow, and can close.", "With spin–orbit coupling a gap in r²SCAN is usually too narrow, unless the bands are inverted, so it needn't be nearer the real one than the gap without.", "The ground state's values with spin–orbit coupling are our DFT code's without it, plus the changes that VASP finds in r²SCAN, since our DFT code can't add it with our PAW files that hold 4f electrons in the core."], "caution": "The crystal's structure or ground state is in some doubt; see the notes after the results.", "values": {"bulk_modulus_GPa": 71.1, "shear_modulus_GPa": 33.7, "young_modulus_GPa": 87.3, "poisson_ratio": 0.3, "elastically_stable": true, "elastic_constants_GPa": {"C11": 97.7, "C12": 53.1, "C13": 54.3, "C22": 104, "C23": 45.0, "C33": 139, "C44": 34.9, "C55": 45.8, "C66": 30.1}, "density_g_per_cm3": 6.82, "hydrostatic_bulk_modulus_GPa": 70.5, "bulk_modulus_bounds_GPa": [70.5, 71.7], "shear_modulus_bounds_GPa": [32.7, 34.7], "universal_anisotropy_index": 0.32, "bulk_over_shear_modulus": 2.11, "young_moduli_along_x_y_z_GPa": [62.3, 72.6, 106], "linear_compressibilities_along_x_y_z_per_TPa": [5.45, 5.42, 3.31], "longitudinal_sound_speed_km_per_s": 4.12, "transverse_sound_speed_km_per_s": 2.22, "mean_sound_speed_km_per_s": 2.48, "debye_temperature_K": 261, "minimum_lattice_thermal_conductivity_W_per_m_K": 0.59}, "structure": {"cell": {"a": 7.576, "b": 12.706, "c": 7.554}, "sites": [["Sm", "8c", 0.2408, 0.0678, 0.0226], ["Cu", "8c", 0.0698, 0.2076, 0.6634], ["Te", "8c", 0.2253, 0.6956, 0.3865], ["S", "8c", 0.0023, 0.0382, 0.7401]], "relaxed_in": "r²SCAN", "starting_structure": "a measured one from the Crystallography Open Database"}, "ground_state": {"method": "r²SCAN", "program": "our DFT code", "energy_above_hull_meV_per_atom": 0, "magnetic_order_without_4f_moments": "none"}, "notes_on_the_results": {"notes": ["The remaining notes are on the crystal's structure and ground state.", "Learned potentials relaxed some other structures of this formula and put them higher, and DFT didn't calculate them, so one may still be lower."]}, "run_times": {"this_property": ["Our DFT code, r²SCAN relaxation in a fixed cell for the elastic constants, 7 runs (32 atoms, 320 k-points): from 74 s to 6.3 min (both of those: 5 steps) on 16 vCPUs, summing to 24 min.", "Our DFT code, r²SCAN single point for the elastic constants (32 atoms, 320 k-points): 99 s on 16 vCPUs (Intel Xeon).", "Together these used 7.0 vCPU-hours."]}}